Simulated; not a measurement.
{"formula": "HgS", "space_group": "F-43m", "property": "relaxed structure and formation energy", "method": {"name": "r²SCAN+rVV10", "program": "our DFT code", "known_error": "On compounds with a large volume per atom in our tests, it missed measured formation enthalpies by 0.06 eV per atom and volumes by 1.7% on average. Its competing phases and elements may have used one too. Put on one zero, their energies agreed within 0.13 meV per atom in nine of ten, but about one magnetic run in fifty ended in another state."}, "notes": ["A learned potential took the relaxation's first steps, and DFT finished it. No distortion of lower symmetry was looked for, except any that an order of spins or orbitals brings, so the crystal may be unstable against one.", "The values with spin–orbit coupling rest on a further run, with no atom moved. All the others leave it out. In our tests on six compounds, our DFT code and VASP differed by 0.01 eV per atom on average in the coupling's effect on the formation energy.", "The hull is built from a list of measured and predicted phases of these elements, in the same method. Most of those were relaxed by a learned potential and then loosely by DFT, which in a few left the potential's cell as it was.", "A real form can lie above another if it is made at high pressure or temperature. DFT can also misrank two forms, as r²SCAN puts rutile above anatase, and hcp Co above bcc."], "caution": "Some of these results are doubtful; see the notes after them.", "structure": {"cell": {"a": 5.895}, "sites": [["Hg", "4a", 0, 0, 0], ["S", "4c", 0.25, 0.25, 0.25]], "relaxed_in": "r²SCAN+rVV10", "before_relaxation": {"source": "a measured one from the Crystallography Open Database", "space_group": "F-43m", "cell": {"a": 5.852}, "sites": [["Hg", "4a", 0, 0, 0], ["S", "4c", 0.25, 0.25, 0.25]]}}, "values": {"formation_energy_eV_per_atom": -0.199, "energy_above_hull_meV_per_atom": 42, "cohesive_energy_eV_per_atom": 2.11, "band_gap_eV": 0.0, "states_at_fermi_level_per_eV_per_atom": 0.004, "unenhanced_sommerfeld_coefficient_mJ_per_K2_per_mol_of_atoms": 0.009, "density_g_per_cm3": 7.54, "volume_Å3_per_atom": 25.61, "magnetic_order": "none", "formation_energy_with_spin_orbit_eV_per_atom": -0.211, "band_gap_with_spin_orbit_eV": 0.0, "states_at_fermi_level_with_spin_orbit_per_eV_per_atom": 0.0, "dimensions_of_bonding": 3, "is_polar": false, "nearest_neighbours_Å": {"Hg–S": 2.55}, "neighbours": {"Hg": "4 S at 2.55 Å [HgS₄ tetrahedron]", "S": "4 Hg at 2.55 Å"}, "lowest_mixture_of_other_formulas": [{"formula": "Hg3S2", "space_group": "Fdd2", "share_of_atoms": 0.833, "formation_energy_eV_per_atom": -0.1, "structure_is_from": "Alexandria"}, {"formula": "S", "share_of_atoms": 0.167}], "energy_above_that_mixture_meV_per_atom": -116}, "measured": ["Measured at an unlisted temperature: a = 5.852 Å (Wyckoff, Crystal Structures, volume 1, 1963; COD 9008848). The relaxed volume is 2.2% larger.", "The measured highest zone-centre phonon that isn't an LO mode is about 177 cm⁻¹, by reflectivity, on a film (quoted by Szuszkiewicz et al., Acta Physica Polonica A, 1995).", "Measured: cohesive energy 95 kcal/mol, or 2.06 eV per atom (four-coordinate structure).", "Measured: cohesive energy 95 kcal/mol (four-coordinate structure).", "Measured: density 7.73 g/cm³ (β (black), powder).", "Measured: density 7.73 g/cm³ (cubic, black, 293 K).", "Measured: density 7730 kg/m³ (β, 298 K).", "Measured: formation enthalpy -53.6 kJ/mol (metacinnabar, 298.15 K).", "Measured: formation enthalpy -53.6 kJ/mol (black, cubic).", "Measured: formation enthalpy -53.6 kJ/mol (metacinnabar, 298 K).", "Measured on HgS (F-43m): optical gap 0.54 eV (film, absorption edge from transmission and reflection).", "Measured: volume 25.05 Å³/atom (diffraction)."], "notes_on_the_results": {"notes": ["The states at the Fermi level are averaged over about 0.1 eV. The mesh of k-points doesn't resolve so few, so they and the Sommerfeld coefficient are only rough.", "Through its 4 S, Hg shares corners with 12 Hg (Hg–S–Hg 109°).", "The formation energy is relative to solid Hg and orthorhombic S₈.", "The crystal lies 42 meV per atom above another structure of this formula, a measured one (COD 9012082) in space group P3_221. That structure has a formation energy of −0.242 eV per atom and 23.9 Å³ per atom, and is listed with 6 atoms in its primitive cell. On its own mesh of k-points, that structure's gap is 1.7 eV in r²SCAN+rVV10.", "The relaxed crystal is itself among the listed phases, one from the Materials Project, and the Materials Project or the COD lists a sample in its space group.", "No lower state came from starting with parallel spins.", "Any gap is under 0.05 eV, as the valence and conduction bands touch or nearly do. They are at most 0.01 eV apart.", "With spin–orbit coupling any gap is at most 0.04 eV.", "Its bands, in r²SCAN+rVV10, touch or overlap only slightly, and that functional can close a real gap."]}, "run_times": {"relaxation_and_ground_state": ["Our DFT code, r²SCAN+rVV10 single point, 4 runs (2 atoms): from 3 s (6×6×6 k-mesh, spin-polarised) to 6 s (1,024 k-points, spin-polarised, light settings) on 4 vCPUs (AMD EPYC), summing to 18 s.", "Our DFT code, r²SCAN+rVV10 relaxation, 2 runs (2 atoms, 4 steps): 6 s (16×16×16 k-mesh) and 7 s (12×12×12 k-mesh) on 4 vCPUs (AMD EPYC).", "Our DFT code, r²SCAN+rVV10 single point with band energies, 3 runs (2 atoms, 1,024 k-points): from 5 s (bands at 145 k-points) to 5 s (bands at 2 k-points) on 4 vCPUs (AMD EPYC), summing to 15 s.", "Our DFT code, r²SCAN+rVV10 single point with density of states (2 atoms, 14×14×14 k-mesh): 4 s on 4 vCPUs (AMD EPYC).", "Our DFT code, r²SCAN+rVV10+SOC single point with density of states (2 atoms, 14×14×14 k-mesh): 7 s on 16 vCPUs (AMD EPYC).", "Our DFT code, r²SCAN+rVV10+SOC single point with band energies, 2 runs (2 atoms, 14×14×14 k-mesh): 7 s (with a search for the band edges over many further k-points) and 8 s (bands at 7 k-points) on 4 vCPUs (AMD EPYC).", "Together these used 6.2 vCPU-minutes."]}}